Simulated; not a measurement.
{"formula": "FePt2", "space_group": "C2/m", "property": "orbital make-up of the electronic states", "method": {"name": "r²SCAN, with Löwdin's projections of the states", "program": "our DFT code", "known_error": "In our tests on 61 crystals, our DFT code and VASP agreed within 0.05 eV on a centre and 1 point on a share nine times in ten, but another choice of orbitals often changes a share by 10 to 60% of itself, and typically moves a centre by 0.1 eV, or by 0.3 for an early metal's d and 0.7 for a metal's p."}, "notes": ["Our DFT code projects the states on free atoms' orbitals, made orthogonal by Löwdin's method, and our own script averages over energy, so counts and shares are approximate.", "A shell's centre is the mean energy of the middle 80% of its filled states, over all its element's atoms, and its marks are the means around their 10% and 90% points. Its count includes its share of the bonds, so a formally empty shell has one too.", "Energies are from the Fermi level, and states are counted down to −12 eV. A shell may have gaps between its marks, so its centre is a mean and needn't be a level. Weight in a distant band can pull a mark far out, and the centre too.", "Densities of states are of both spins, and are converged to about 5%, except beside narrow peaks and in dips. Those at the Fermi level are averaged over about 0.1 eV, so beside a steep edge they take in its tail.", "The rest of the states lies in shells that aren't named, such as most elements' outer s, or in no orbital, as between the atoms. Most metals' empty p shells aren't projected on, so their neighbours' counts and shares take in part of that weight.", "These states are calculated without spin–orbit coupling, which would split Pt 5d.", "The remaining notes are on the crystal's structure and ground state.", "r²SCAN puts the magnetic metals Cr, Fe and Co too low in energy beside many of their compounds, so one that has been made can seem unstable, most of all where that element is among its competing phases.", "r²SCAN can give a metal moments that are too large, or that the real one lacks, and can choose the wrong order."], "caution": "The crystal's structure or ground state is in some doubt; see the notes after the results.", "structure": {"cell": {"a": 9.098, "b": 2.738, "c": 7.78, "beta": 116.09}, "sites": [["Fe", "4i", 0.1664, 0, 0.0961], ["Pt", "4i", 0.1698, 0, 0.5875], ["Pt", "4i", 0.4825, 0, 0.2208]], "relaxed_in": "r²SCAN", "starting_structure": "a calculated one from the Alexandria database"}, "values": {"filled_shells": {"Fe 3d": {"electrons_per_atom": 6.5, "centre_eV": -3.55, "lower_mark_eV": -5.7, "upper_mark_eV": -0.9}, "Pt 5d": {"electrons_per_atom": 9.0, "centre_eV": -3.55, "lower_mark_eV": -6.1, "upper_mark_eV": -1.1}}, "states_at_the_fermi_level_per_eV_per_atom": 0.71, "mean_states_per_eV_per_atom_in_ranges_from_the_fermi_level": {"−1.5 to 0 eV": 0.96, "−0.3 to 0 eV": 0.74, "0 to 0.3 eV": 0.67, "0 to 1.5 eV": 0.77}, "shares_at_the_fermi_level_percent": {"Pt 5d": 45, "Fe 3d": 41, "the rest": 15}, "states_at_the_fermi_level_per_eV_per_atom_of_its_element": {"Fe 3d": 0.87, "Pt 5d": 0.47}}, "ground_state": {"method": "r²SCAN", "program": "our DFT code", "energy_above_hull_meV_per_atom": 67, "magnetic_order": "ferromagnetic", "kind_of_order_is_decided_in_this_method": false}, "notes_on_the_results": {"notes": ["Within 1.5 eV of the Fermi level the density of states, per eV and atom and averaged over about 0.1 eV, is highest (1.24) at −1.40 eV. Within 1.5 eV of the Fermi level it is lowest (0.57) at +0.45 eV.", "The remaining notes are on the crystal's structure and ground state.", "Another structure of this formula, one from Alexandria in space group I4/mmm, lies 63 meV per atom below the crystal.", "The magnetic order is undecided, since the lowest states are too close to rank with confidence."]}, "run_times": {"this_property": ["Our DFT code, r²SCAN single point with density of states (6 atoms, 14×14×14 k-mesh, 26×26×26 k-mesh for the density of states, spin-polarised): 8.2 min on 16 vCPUs (Intel Xeon)."]}}